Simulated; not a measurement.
{"formula": "Co3Ga", "space_group": "Fm-3m", "property": "surface energy and work function", "of": {"face": "(1 1 1)", "termination": "half a plane of Ga, with Co at 0.82 Å beneath it as cut"}, "method": {"name": "r²SCAN on a slab", "program": "dft", "known_error": "In our r²SCAN tests on four faces of Fe and Ni, work functions were 0.25 to 1.0 eV too low, and Fe's mean surface energy matched measurement; other magnets' are untested."}, "notes": ["The slab was started in the crystal's magnetic order, and no other was tried at the face.", "The surface stress is rough: in our test on one face of a metal, it went from 0.8 to 1.9 N/m with the mesh and the thickness.", "The moments are sizes, for each element's outermost atoms, however deep those lie. Each is within a sphere whose radius is about 0.4 of its atom's shortest bond, so a change in that bond at the face changes the value by that alone.", "The cut leaves half of one plane on each side, and a face that ends in a whole plane can have very different values.", "The cut breaks 50.2 Co–Ga (2.46 to 2.84 Å) and 35.9 Co–Co (2.46 to 2.84 Å) bonds per nm², for the two new faces together.", "The slab is bare and stoichiometric. A learned potential (PET-OMat) chose its cut and starting positions, from which r²SCAN relaxed it, with its middle held. A reconstruction may have been missed, and no other thickness was tried.", "The remaining notes are on the crystal's structure and ground state.", "r²SCAN puts the magnetic metals Cr, Fe and Co too low in energy beside many of their compounds, so one that has been made can seem unstable, most of all where that element is among its competing phases.", "r²SCAN can give a metal moments that are too large, or that the real one lacks, and can choose the wrong order."], "caution": "The crystal's structure or ground state is in some doubt; see the notes after the results.", "structure": {"cell": {"a": 5.674}, "sites": [["Co", "4a", 0, 0, 0], ["Co", "8c", 0.25, 0.25, 0.25], ["Ga", "4b", 0.5, 0.5, 0.5]], "relaxed_in": "r²SCAN", "starting_structure": "a calculated one from the Alexandria database", "slab": {"atoms": 32, "thickness_A": 13.1, "surface_cell": {"a": 4.01, "b": 6.95, "gamma": 90.0}}}, "values": {"surface_energy_J_per_m2": 2.23, "work_function_eV": 4.65, "tensile_surface_stress_averaged_over_directions_N_per_m": 2.7, "outer_atoms_move_out_from_slab_middle_A": {"Ga": -0.11}, "moment_within_spheres_of_topmost_atoms_μB": {"Co": 1.82}, "their_moment_within_spheres_in_the_crystal_μB": {"Co": 1.61}}, "ground_state": {"method": "r²SCAN", "program": "dft", "energy_above_hull_meV_per_atom": 11, "magnetic_order": "ferromagnetic"}, "notes_on_the_results": {"notes": ["Another cut of this face gives 2.17 J/m², as the mean of its two sides.", "Another cut of this face gives 2.22 J/m², as the mean of its two sides.", "The remaining notes are on the crystal's structure and ground state.", "Learned potentials relaxed some other structures of this formula and put them higher, and DFT didn't calculate them, so one may still be lower."]}, "run_times": {"this_property": ["The learned potential PET-OMat, first guess at the structure, which DFT may not use (4 atoms): 13 s on 4 vCPUs (AMD EPYC).", "The learned potential PET-OMat, screening and relaxations of candidate slabs, 3 runs (at most 96 atoms): from 29 s (1 face) to 77 s (7 faces) on 16 vCPUs, summing to 2.3 min.", "r²SCAN relaxation in a fixed cell, 6 runs (spin-polarised, cell with vacuum): from 43 s (16 atoms, 81 k-points, 5 steps) to 3.6 min (32 atoms, 54 k-points, 5 steps) on 16 vCPUs (Intel Xeon), summing to 10 min.", "r²SCAN single point, 8 runs (spin-polarised): from 35 s (16 atoms, 196 k-points, cell with vacuum) to 4.0 min (32 atoms, 112 k-points, cell with vacuum) on 16 vCPUs (Intel Xeon), summing to 18 min.", "r²SCAN single point, 3 runs (4 atoms, spin-polarised): from 82 s (3,920 k-points) to 4.6 min (4,508 k-points) on 4 vCPUs (Intel Xeon), summing to 9.2 min.", "Together these used 8.8 vCPU-hours.", "These runs were for 6 cuts of its faces together."]}}